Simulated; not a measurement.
{"formula": "La4AgTe3", "space_group": "P2/c", "property": "relaxed structure and formation energy", "method": {"name": "r²SCAN+rVV10", "program": "dft", "known_error": "On compounds with a large volume per atom in our tests, it missed measured formation enthalpies by 0.06 eV per atom and volumes by 1.7% on average. Its competing phases and elements may have used any of our builds. Put on one zero, their energies agreed within 0.13 meV per atom in nine of ten, but about one magnetic run in fifty ended in another state."}, "notes": ["A learned potential took the relaxation's first steps, and DFT finished it. No distortion of lower symmetry was looked for, except any that an order of spins or orbitals brings, so the crystal may be unstable against one.", "The values with spin–orbit coupling rest on a further run, with no atom moved. All the others leave it out.", "The hull is built from a list of measured and predicted phases of these elements, in the same method. Most of those were relaxed by a learned potential and then loosely by DFT, which in a few left the potential's cell as it was.", "In our tests the cohesive energies of 22 transition metals missed by 0.4 eV per atom on average, and a compound carries its elements' errors in proportion.", "The states at the Fermi level are averaged over about 0.1 eV.", "A label such as La1 counts that element's sites, in the structure's order.", "The formation energy is relative to fcc Ag, double hcp La and trigonal Te.", "Our list of phases has no other structure of this formula, so none was compared."], "values": {"formation_energy_eV_per_atom": -1.403, "energy_above_hull_meV_per_atom": 39, "cohesive_energy_eV_per_atom": 4.85, "band_gap_eV": 0.0, "states_at_fermi_level_per_eV_per_atom": 0.82, "unenhanced_sommerfeld_coefficient_mJ_per_K2_per_mol_of_atoms": 1.94, "density_g_per_cm3": 6.56, "volume_Å3_per_atom": 33.12, "magnetic_order": "none", "formation_energy_with_spin_orbit_eV_per_atom": -1.4, "band_gap_with_spin_orbit_eV": 0.0, "states_at_fermi_level_with_spin_orbit_per_eV_per_atom": 0.82, "dimensions_of_bonding": 3, "is_polar": false, "nearest_neighbours_Å": {"Ag–La": 3.16, "La–Te": 3.2}, "neighbours": {"Ag": "6 La (2 at 3.16 and 4 at 3.17 Å) [octahedron]", "La1": "1 Ag at 3.17 Å and 5 Te at 3.20 to 3.24 Å", "La2": "2 Ag at 3.16 and 3.17 Å and 4 Te at 3.21 to 3.27 Å", "Te1": "6 La (2 at 3.20, 2 at 3.21 and 2 at 3.22 Å)", "Te2": "6 La (2 at 3.23, 2 at 3.24 and 2 at 3.27 Å)", "Te3": "6 La (4 at 3.21 and 2 at 3.26 Å)"}, "lowest_mixture_of_other_formulas": [{"formula": "LaTe", "space_group": "Fm-3m", "share_of_atoms": 0.75, "formation_energy_eV_per_atom": -1.842, "structure_is_from": "the Materials Project"}, {"formula": "LaAg", "space_group": "Pm-3m", "share_of_atoms": 0.25, "formation_energy_eV_per_atom": -0.242, "structure_is_from": "the Materials Project"}], "energy_above_that_mixture_meV_per_atom": 39}, "structure": {"cell": {"a": 7.94, "b": 9.081, "c": 7.795, "beta": 109.45}, "sites": [["Ag", "2e", 0, 0.1244, 0.25], ["La", "4g", 0.2454, 0.3712, 0.4975], ["La", "4g", 0.2433, 0.1217, 1.0006], ["Te", "2e", 0, 0.6246, 0.25], ["Te", "2f", 0.5, 0.3773, 0.25], ["Te", "2f", 0.5, 0.8745, 0.25]], "relaxed_in": "r²SCAN+rVV10", "before_relaxation": {"source": "a calculated one from the Alexandria database", "space_group": "P2/c", "cell": {"a": 7.956, "b": 9.105, "c": 7.844, "beta": 109.49}, "sites": [["Ag", "2e", 0, 0.1244, 0.25], ["La", "4g", 0.2469, 0.3733, 0.4996], ["La", "4g", 0.2477, 0.1231, 0.9997], ["Te", "2e", 0, 0.6254, 0.25], ["Te", "2f", 0.5, 0.3763, 0.25], ["Te", "2f", 0.5, 0.8746, 0.25]]}}, "notes_on_the_results": {"notes": ["Through its 5 Te, La1 shares edges with 8 La, and corners with 9 La (La–Te–La 87 to 179°). Through its 4 Te, La2 shares edges with 5 La, and corners with 10 La (La–Te–La 87 to 179°). That count leaves out Ag.", "The relaxed crystal is itself among the listed phases, one from Alexandria.", "No lower state came from starting with parallel or opposed spins. The first, coarse run had moments, which died in the relaxation."]}, "run_times": {"relaxation_and_ground_state": ["The learned potential PET-MAD, first guess at the structure, which DFT may not use (16 atoms): 15 s on 4 vCPUs (AMD EPYC).", "r²SCAN+rVV10 single point, 12 runs: from 29 s (16 atoms, 60 k-points, light settings) to 15 min (16 atoms, 60 k-points, spin-polarised, light settings) on 4 vCPUs, summing to 52 min.", "r²SCAN+rVV10 relaxation, 2 runs (16 atoms, 72 k-points, spin-polarised, 5 steps): 54 to 73 s each on 16 vCPUs (AMD EPYC).", "r²SCAN+rVV10 single point with band energies (16 atoms, 90 k-points, bands at 162 k-points): 34 s on 16 vCPUs (AMD EPYC).", "r²SCAN+rVV10 single point with density of states (16 atoms, 40 k-points, 320-point k-mesh for the density of states): 86 s on 4 vCPUs (AMD EPYC).", "r²SCAN+rVV10+SOC single point with density of states (16 atoms, 40 k-points, 320-point k-mesh for the density of states): 2.2 min on 16 vCPUs (AMD EPYC).", "Together these used 4.9 vCPU-hours."]}}